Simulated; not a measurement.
{"formula": "Mg6GaSi2", "space_group": "Immm", "property": "Bader charges", "method": {"name": "r²SCAN, with Bader's analysis of the density", "program": "our DFT code", "known_error": "In our tests on over 100 crystals, our DFT code's and VASP's mean charges of an element differed by 0.01 e in the median, and by about 0.3 e at most, in perchlorates, where our DFT code's match a calculation with all the electrons."}, "notes": ["Sites are numbered by element in the order of the structure's list, and are given only where an element's atoms differ by 0.05 e or more.", "A Bader charge is not an oxidation state: in a salt it's usually smaller, and in an alloy it also counts how the atoms share the space.", "Our own script averages the atoms' charges, and gives any maximum of the density on a bond between two like atoms of a non-metal or metalloid to those atoms.", "Electrons between the atoms, as in an electride, count as an atom's unless the density has a maximum there."], "values": {"mean_charges_e": {"Mg": 1.39, "Ga": -3.07, "Si": -2.62}, "charges_of_unlike_sites_e": {"Mg1": 1.32, "Mg2": 1.35, "Mg3": 1.49, "Ga1": -1.91, "Ga2": -4.22}, "mean_basin_volumes_Å3": {"Mg": 8.7, "Ga": 49.1, "Si": 38.4}}, "structure": {"cell": {"a": 8.525, "b": 8.676, "c": 9.626}, "sites": [["Mg", "8l", 0, 0.2858, 0.3232], ["Mg", "8m", 0.2024, 0, 0.2492], ["Mg", "8n", 0.1907, 0.2755, 0], ["Ga", "2a", 0, 0, 0], ["Ga", "2c", 0.5, 0.5, 0], ["Si", "4e", 0.352, 0, 0], ["Si", "4j", 0.5, 0, 0.3787]], "relaxed_in": "r²SCAN", "starting_structure": "a calculated one from the Alexandria database"}, "ground_state": {"method": "r²SCAN", "program": "our DFT code", "energy_above_hull_meV_per_atom": 133, "magnetic_order": "none"}, "run_times": {"this_property": ["Our DFT code, r²SCAN single point with Bader charges (18 atoms, 256 k-points): 18 s on 16 vCPUs (AMD EPYC)."]}}